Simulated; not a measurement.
{"formula": "TaVCr", "space_group": "Imma", "property": "orbital make-up of the electronic states", "method": {"name": "r²SCAN, with Löwdin's projections of the states", "program": "our DFT code", "known_error": "In our tests on 61 crystals, our DFT code and VASP agreed within 0.05 eV on a centre and 1 point on a share nine times in ten, but another choice of orbitals often changes a share by 10 to 60% of itself, and typically moves a centre by 0.1 eV, or by 0.3 for an early metal's d and 0.7 for a metal's p."}, "notes": ["Our DFT code projects the states on free atoms' orbitals, made orthogonal by Löwdin's method, and our own script averages over energy, so counts and shares are approximate.", "A shell's centre is the mean energy of the middle 80% of its filled states, over all its element's atoms, and its marks are the means around their 10% and 90% points. Its count includes its share of the bonds, so a formally empty shell has one too.", "Energies are from the Fermi level, and states are counted down to −17 eV. A shell may have gaps between its marks, so its centre is a mean and needn't be a level. Weight in a distant band can pull a mark far out, and the centre too.", "Densities of states are of both spins, and are converged to about 5%, except beside narrow peaks and in dips. Those at the Fermi level are averaged over about 0.1 eV, so beside a steep edge they take in its tail.", "The rest of the states lies in shells that aren't named, such as most elements' outer s, or in no orbital, as between the atoms. Most metals' empty p shells aren't projected on, so their neighbours' counts and shares take in part of that weight.", "These states are calculated without spin–orbit coupling, which would split Ta 5d."], "structure": {"cell": {"a": 4.906, "b": 5.009, "c": 6.976}, "sites": [["Ta", "4e", 0, 0.25, 0.6238], ["V", "4a", 0, 0, 0], ["Cr", "4c", 0.25, 0.25, 0.25]], "relaxed_in": "r²SCAN", "starting_structure": "a calculated one from the Open Quantum Materials Database"}, "values": {"filled_shells": {"Ta 5d": {"electrons_per_atom": 4.0, "centre_eV": -2.04, "lower_mark_eV": -3.9, "upper_mark_eV": -0.9}, "V 3d": {"electrons_per_atom": 3.9, "centre_eV": -1.75, "lower_mark_eV": -3.7, "upper_mark_eV": -0.7}, "Cr 3d": {"electrons_per_atom": 5.2, "centre_eV": -1.82, "lower_mark_eV": -3.6, "upper_mark_eV": -0.8}}, "states_at_the_fermi_level_per_eV_per_atom": 0.44, "mean_states_per_eV_per_atom_in_ranges_from_the_fermi_level": {"−1.5 to 0 eV": 1.37, "−0.3 to 0 eV": 0.39, "0 to 0.3 eV": 0.5, "0 to 1.5 eV": 1.03}, "shares_at_the_fermi_level_percent": {"Cr 3d": 37, "V 3d": 37, "Ta 5d": 17, "the rest": 10}, "states_at_the_fermi_level_per_eV_per_atom_of_its_element": {"Ta 5d": 0.22, "V 3d": 0.49, "Cr 3d": 0.49}}, "ground_state": {"method": "r²SCAN", "program": "our DFT code", "energy_above_hull_meV_per_atom": 0, "magnetic_order": "none"}, "notes_on_the_results": {"notes": ["Within 1.5 eV of the Fermi level the density of states, per eV and atom and averaged over about 0.1 eV, is highest (3.15) at the lower end of that range. Within 1.5 eV of the Fermi level it is lowest (0.29) at −0.35 eV."]}, "run_times": {"this_property": ["Our DFT code, r²SCAN single point with density of states (6 atoms, 9×9×9 k-mesh, 16×16×16 k-mesh for the density of states): 19 s on 16 vCPUs (AMD EPYC)."]}}